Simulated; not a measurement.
{"formula": "AgUF6", "space_group": "R-3", "property": "refractive index and optical absorption", "method": {"name": "r²SCAN+U by independent particles, moved to HSE06's gap, without excitons, local fields, phonons or spin–orbit coupling", "program": "dft", "known_error": "We have no test on magnets, and in our tests on 54 other crystals with direct gaps over 1.2 eV, it missed the refractive index measured below the gap by 3% on average."}, "notes": ["In a magnet one shift for all transitions is crude, and those within an ion's own shell, which colour many such crystals, are missing. With uranium, spin–orbit coupling could lower the edge by anything from almost nothing to about 1.2 eV, and no value from this spectrum is corrected for that. If p, d or f levels of uranium form a band edge, spin–orbit coupling mixes them, which can brighten a weak or forbidden transition, though not one that parity forbids. r²SCAN+U misplaces the f levels of uranium, so the transitions from or to them are unreliable.", "Spin–orbit coupling, which is left out, splits a partly filled f shell, and may change the gap and this spectrum markedly.", "The onsets share the error of HSE06's gap. We have no test on such magnets, and in our tests on four magnetic dioxides of actinides HSE06 missed the measured gap by 0.3 eV on average.", "Coordinates of k are in the reciprocal axes of the conventional cell.", "The remaining notes are on the crystal's structure and ground state.", "The ground state's moments on uranium are the spins alone, without the orbital moments that spin–orbit coupling brings. The real moments on uranium, and their order, may be quite different, or they may vanish.", "In our tests on UO₂, CeO₂ and CeF₃, the gap in r²SCAN+U was about 1 to 3 eV too narrow (against the measured gaps in Chen and Kaltsoyannis, J. Phys. Chem. C 126, 11426, 2022; Lukens et al., Chemical Science, 2023; and Itoh et al., Journal of Luminescence, 2009).", "With spin–orbit coupling a gap in r²SCAN+U is usually too narrow, so it needn't be nearer the real one than the gap without.", "r²SCAN+U can choose the wrong magnetic order, or give one to a crystal that really has none."], "caution": "The crystal's structure or ground state is in some doubt; see the notes after the results.", "values": {"refractive_index_at_long_wavelengths": 1.61, "electronic_permittivity": 2.59, "refractive_index_at_589_nm": 1.65, "refractive_index_at_589_nm_by_polarisation": {"across c": 1.62, "along c": 1.69}, "birefringence_at_long_wavelengths": 0.048, "birefringence_at_589_nm": 0.061, "abbe_number": 21, "onset_of_direct_absorption_at_1_per_μm_eV": 3.87, "onset_above_band_gap_eV": 0.08, "onset_of_direct_absorption_at_10_per_μm_eV": 3.98, "direct_absorption_at_589_nm_per_μm": 0, "efficiency_of_an_ideal_solar_cell_0.5_μm_thick_by_direct_absorption_percent": 0.2}, "structure": {"cell": {"a": 5.336, "c": 17.185}, "sites": [["Ag", "3a", 0, 0, 0], ["U", "3b", 0, 0, 0.5], ["F", "18f", 0.0126, 0.3559, 0.2383]], "relaxed_in": "r²SCAN+U (U = 1 eV on uranium)", "starting_structure": "a calculated one from the Alexandria database"}, "ground_state": {"method": "r²SCAN+U", "program": "dft", "energy_above_hull_meV_per_atom": 9, "magnetic_order": "ferromagnetic", "kind_of_order_is_decided_in_this_method": false}, "notes_on_the_results": {"notes": ["Every transition is moved up by 1.40 eV, which makes the least direct gap 3.80 eV, as in HSE06. That is also its band gap.", "The transition across r²SCAN+U's least direct gap, at the zone-boundary point k = (0, 0, 1.5), is forbidden or nearly so: its Kane energy 2|p|²/m is under 0.01 eV. No transition at that point up to 3.0 eV higher has a mean Kane energy of 1 eV.", "The polarisations' onsets lie close together: their spread, from where one reaches 1 per μm to where all do, is 0.05 eV.", "Up to 11 eV, the mean ε₂, smoothed by 0.1 eV, has 7 peaks, of which the lowest in energy and the most prominent are 2.8 at 4.2 eV, 2.5 at 7.4 eV, 2.8 at 9.0 eV and 3.5 at 9.7 eV.", "The remaining notes are on the crystal's structure and ground state.", "The crystal lies 9 meV per atom above another structure of this formula, one from the Materials Project in space group P4_2/mcm.", "The magnetic order is undecided, since the lowest states are too close to rank with confidence.", "The gap depends on the order: in r²SCAN+U and on the same k-points, another state, with opposed spins and no net moment, has a gap that is 0.08 eV wider."]}, "run_times": {"this_property": ["HSE06 single point, 2 runs (8 atoms, 4×4×4 k-mesh, spin-polarised): 20 to 21 s each on 16 vCPUs (AMD EPYC).", "PBEsol+U single point, 2 runs (8 atoms, 25 k-points, spin-polarised): 3 s each on 4 vCPUs (AMD EPYC).", "PBEsol+U search for the lowest filling of the orbitals (8 atoms, 25 k-points, spin-polarised, light settings): 29 s on 4 vCPUs (AMD EPYC).", "r²SCAN+U single point with independent-particle optics, 2 runs (8 atoms, 392 k-points, spin-polarised): 9 s (1 k-point for the optics, 25 empty bands) and 97 s (41 empty bands, k·p interpolation between the k-points) on 16 vCPUs (AMD EPYC).", "Together these used 42 vCPU-minutes."]}}